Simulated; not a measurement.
{"formula": "Li3TcO4", "space_group": "Pmmn", "property": "band gap", "method": {"name": "HSE06, without phonons or spin–orbit coupling", "program": "dft", "known_error": "In our one test on a magnet of a 4d or 5d metal HSE06's gap was about 2 eV wider than the measured one, and in 44 magnetic insulators of 3d metals it missed by 0.7 eV on average."}, "notes": ["Whether the gap is direct is judged in the zone of the magnetic cell, which is twice as large as the crystal's primitive cell and folds its bands.", "Excitations within a partly filled d shell can absorb light far below this gap.", "The remaining notes are on the crystal's structure and ground state.", "r²SCAN can choose the wrong magnetic order, or give one to a crystal that really has none."], "structure": {"origin_choice": 2, "cell": {"a": 4.029, "b": 6.856, "c": 5.866}, "sites": [["Li", "2a", 0.25, 0.25, 0.1784], ["Li", "4e", 0.25, 0.5078, 0.6643], ["Tc", "2b", 0.25, 0.75, 0.165], ["O", "2a", 0.25, 0.25, 0.8342], ["O", "2b", 0.25, 0.75, 0.8526], ["O", "4e", 0.25, 0.5205, 0.3232]], "relaxed_in": "r²SCAN", "starting_structure": "a calculated one from the Open Quantum Materials Database"}, "values": {"band_gap_eV": 3.01, "gap_type": "indirect", "least_direct_gap_eV": 3.1}, "ground_state": {"method": "r²SCAN", "program": "dft", "energy_above_hull_meV_per_atom": 0, "band_gap_eV": 1.62, "magnetic_order": "antiferromagnetic"}, "run_times": {"this_property": ["HSE06 single point with band energies (32 atoms, 36 k-points, bands at 9 k-points, spin-polarised): 44 s on 16 vCPUs (AMD EPYC)."]}}